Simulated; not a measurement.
{"formula": "CaLa4Ru2", "space_group": "P2_1/m", "property": "Bader charges", "method": {"name": "r²SCAN, with Bader's analysis of the density", "program": "our DFT code", "known_error": "In our tests on over 100 crystals, our DFT code's and VASP's mean charges of an element differed by 0.01 e in the median, and by about 0.3 e at most, in perchlorates, where our DFT code's match a calculation with all the electrons."}, "notes": ["Sites are numbered by element in the order of the structure's list, and are given only where an element's atoms differ by 0.05 e or more.", "A Bader charge is not an oxidation state: in a salt it's usually smaller, and in an alloy it also counts how the atoms share the space.", "Our own script averages the atoms' charges, and gives any maximum of the density on a bond between two like atoms of a non-metal or metalloid to those atoms.", "Electrons between the atoms, as in an electride, count as an atom's unless the density has a maximum there."], "caution": "The crystal's structure or ground state is in some doubt; see the notes after the results.", "structure": {"cell": {"a": 7.515, "b": 7.023, "c": 9.016, "beta": 110.54}, "sites": [["Ca", "2e", 0.2298, 0.25, 0.2091], ["La", "2e", -0.0066, 0.25, 0.7728], ["La", "2e", 0.6699, 0.25, -0.0059], ["La", "4f", 0.2851, -0.0005, 0.5838], ["Ru", "2e", 0.6469, 0.25, 0.7108], ["Ru", "2e", 0.9244, 0.25, 0.3678]], "relaxed_in": "r²SCAN", "starting_structure": "a calculated one from the Alexandria database"}, "values": {"mean_charges_e": {"Ca": 1.11, "La": 0.73, "Ru": -2.02}, "charges_of_unlike_sites_e": {"La1": 0.41, "La2": 0.72, "La3": 0.9, "Ru1": -2.07, "Ru2": -1.97}, "mean_basin_volumes_Å3": {"Ca": 20.3, "La": 32.6, "Ru": 36.0}}, "ground_state": {"method": "r²SCAN", "program": "our DFT code", "energy_above_hull_meV_per_atom": 78, "magnetic_order": "ferromagnetic", "kind_of_order_is_decided_in_this_method": false}, "notes_on_the_results": {"notes": ["The remaining notes are on the crystal's structure and ground state.", "The magnetic order is undecided, since a rougher run with opposed spins, which are slight within the atomic spheres, ended near or below parallel spins and wasn't followed up. DFT often gives a metal weak moments that the real one lacks, so this one's may not be real."]}, "run_times": {"this_property": ["Our DFT code, r²SCAN single point with Bader charges (14 atoms, 216 k-points, spin-polarised): 2.2 min on 16 vCPUs (Intel Xeon)."]}}